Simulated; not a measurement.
{"formula": "BaZn2(BO3)2", "space_group": "P-1", "property": "relaxed structure and formation energy", "method": {"name": "r²SCAN", "program": "dft", "known_error": "On oxides and halides in our tests, it missed measured formation enthalpies by 0.07 eV per atom and volumes by 1% on average. Its competing phases and elements may have used any of our builds. Put on one zero, their energies agreed within 0.13 meV per atom in nine of ten, but about one magnetic run in fifty ended in another state."}, "notes": ["A learned potential took the relaxation's first steps, and DFT finished it. No distortion of lower symmetry was looked for, except any that an order of spins or orbitals brings, so the crystal may be unstable against one.", "The hull is built from a list of measured and predicted phases of these elements, in the same method. Most of those were relaxed by a learned potential and then loosely by DFT, which in a few left the potential's cell as it was.", "A label such as O1 counts that element's sites, in the structure's order.", "The formation energy is relative to bcc Ba, hcp Zn, α-rhombohedral B and O₂ molecules.", "The gap in r²SCAN is typically 20 to 30% too narrow, by our tests."], "structure": {"cell": {"a": 4.964, "b": 5.14, "c": 6.901, "alpha": 86.95, "beta": 72.48, "gamma": 62.17}, "sites": [["Ba", "1a", 0, 0, 0], ["Zn", "2i", 0.439, 0.3073, 0.6414], ["B", "2i", 0.2578, 0.3154, 0.279], ["O", "2i", 0.0186, 0.5497, 0.2283], ["O", "2i", 0.3105, 0.032, 0.2489], ["O", "2i", 0.4819, 0.3506, 0.3439]], "relaxed_in": "r²SCAN", "before_relaxation": {"source": "a calculated one from the Alexandria database", "space_group": "P-1", "cell": {"a": 5.047, "b": 5.224, "c": 6.975, "alpha": 86.33, "beta": 73.11, "gamma": 61.76}, "sites": [["Ba", "1a", 0, 0, 0], ["Zn", "2i", 0.4366, 0.308, 0.6422], ["B", "2i", 0.2596, 0.318, 0.2785], ["O", "2i", 0.0178, 0.5543, 0.2308], ["O", "2i", 0.3122, 0.0375, 0.2472], ["O", "2i", 0.4861, 0.3497, 0.3417]]}}, "values": {"formation_energy_eV_per_atom": -2.404, "energy_above_hull_meV_per_atom": 38, "cohesive_energy_eV_per_atom": 5.53, "band_gap_eV": 3.73, "gap_is_direct": false, "least_direct_gap_eV": 4.25, "density_g_per_cm3": 4.34, "volume_Å3_per_atom": 13.43, "magnetic_order": "none", "dimensions_of_bonding": 3, "is_polar": false, "nearest_neighbours_Å": {"B–O": 1.36, "Zn–O": 1.89, "Ba–O": 2.69}, "neighbours": {"Ba": "6 O (2 at 2.69, 2 at 2.71 and 2 at 2.82 Å) [BaO₆ octahedron, angles 79 to 101°; 4 more O at 3.26 to 3.36 Å]", "Zn": "4 O at 1.89 to 2.01 Å [ZnO₄, with angles of 89 to 126°]", "B": "3 O (1 at 1.36, 1 at 1.37 and 1 at 1.40 Å)", "O1": "1 B at 1.36 Å, 1 Zn at 1.95 Å (B–O–Zn 126°) and 1 Ba at 2.71 Å", "O2": "1 B at 1.37 Å, 1 Zn at 1.89 Å (B–O–Zn 128°) and 1 Ba at 2.69 Å", "O3": "1 B at 1.40 Å, 2 Zn at 1.99 and 2.01 Å and 1 Ba at 2.82 Å"}, "shortest_distances_of_other_pairs_Å": {"Zn–Zn": 2.85, "Ba–Zn": 3.59}, "lowest_mixture_of_other_formulas": [{"formula": "BaB2O4", "space_group": "P2_1/c", "share_of_atoms": 0.636, "formation_energy_eV_per_atom": -2.903, "structure_is_from": "our own calculations"}, {"formula": "ZnO", "space_group": "P6_3mc", "share_of_atoms": 0.364, "formation_energy_eV_per_atom": -1.636, "structure_is_from": "the Materials Project"}], "energy_above_that_mixture_meV_per_atom": 38}, "measured": ["Measured on BaZn2B2O6 (P212121): volume 12.63 Å³/atom (diffraction)."], "notes_on_the_results": {"notes": ["Through its 6 O, Ba shares corners with 8 Zn and 6 B. Through its 4 O, Zn shares an edge with 1 Zn, and corners with 4 Ba and 4 B. Through its 3 O, B shares corners with 3 Ba and 4 Zn.", "Another structure of this formula, a measured one (COD 1511004) in space group P2_12_12_1, lies 33 meV per atom below the crystal. That structure has a formation energy of −2.437 eV per atom and 12.6 Å³ per atom, and is listed with 44 atoms in its primitive cell. On its own mesh of k-points, that structure's gap is 4.0 eV in r²SCAN.", "The BaB₂O₄ in the mixture lies 8 meV per atom below a measured form, which is in space group R3c (COD 2015570).", "No moments survive from a start with parallel spins.", "The band gap is indirect, from a point near k = (0.59, 0.26, 0.13) to Γ. The least direct gap lies at Γ. Here k is in the reciprocal axes of the conventional cell."]}, "run_times": {"relaxation_and_ground_state": ["The learned potential PET-MAD, first guess at the structure, which DFT may not use (11 atoms): 12 s on 4 vCPUs (Intel Xeon).", "r²SCAN single point (11 atoms, 75 k-points, spin-polarised): 17 s on 4 vCPUs (AMD EPYC).", "r²SCAN single point (11 atoms, 280 k-points): 9 s on 16 vCPUs (AMD EPYC).", "r²SCAN relaxation (11 atoms, 75 k-points, 6 steps): 9 s on 16 vCPUs (AMD EPYC).", "r²SCAN single point with band energies (11 atoms, 75 k-points, bands at 239 k-points): 7 s on 16 vCPUs (AMD EPYC).", "r²SCAN single point with band energies (11 atoms, 75 k-points, bands at 30 k-points): 13 s on 4 vCPUs (AMD EPYC).", "Together these used 9.5 vCPU-minutes."]}}